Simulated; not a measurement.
{"formula": "MgRuNbO6", "space_group": "P4_2nm", "property": "band gap and magnetic moments under pressure", "method": {"name": "r²SCAN, from cells of slightly less and more volume with the shape and atoms relaxed, at 0 K", "program": "dft", "known_error": "In our tests of r²SCAN on nine mostly stiff crystals without moments, the gap's dE/d ln V was on average 1.0 eV from the measured one and its dE/dP 7 meV per GPa, though a soft crystal's error per GPa can be many times that, and those tests say nothing of a magnet's slopes."}, "notes": ["The remaining notes are on the crystal's structure and ground state.", "r²SCAN can choose the wrong magnetic order, or give one to a crystal that really has none."], "caution": "Some of these results are doubtful; see the notes after them.", "structure": {"cell": {"a": 4.684, "c": 9.078}, "sites": [["Mg", "2a", 0, 0, 0], ["Ru", "2a", 0, 0, 0.3308], ["Nb", "2a", 0, 0, 0.6688], ["O", "4c", 0.1883, 0.1883, 0.4953], ["O", "4c", 0.1985, 0.1985, 0.1753], ["O", "4c", 0.2051, 0.2051, 0.823]], "relaxed_in": "r²SCAN", "starting_structure": "a calculated one from the Alexandria database"}, "values": {"gap_slope_with_pressure_meV_per_GPa": -5.8, "gap_slope_with_log_volume_eV": 1.09, "least_direct_gap_slope_with_log_volume_eV": 0.52, "log_moment_slope_with_log_volume": 0.12, "hydrostatic_bulk_modulus_GPa": 188}, "ground_state": {"method": "r²SCAN", "program": "dft", "energy_above_hull_meV_per_atom": 44, "band_gap_eV": 1.16, "magnetic_order": "antiferromagnetic"}, "notes_on_the_results": {"notes": ["With 2% less and more volume (steps of 0.02 in ln V), and the shape and atoms relaxed, in the same magnetic order, the pressure changes by +3.94 and −3.58 GPa, which is a bulk modulus of 188 GPa. Each 1% of volume changes a by 0.38% and c by 0.23%.", "The r²SCAN gap changes by −22 meV when squeezed and by +21 meV when stretched, so dE/d ln V is 1.09 eV and dE/dP is −5.8 meV per GPa.", "The least direct gap changes by −11 meV when squeezed and by +10 meV when stretched, so its dE/d ln V is 0.52 eV and its dE/dP is −2.7 meV per GPa.", "The integral of the spin density's size, which is 0.32 μB per atom, changes by −0.23% when squeezed and by +0.26% when stretched, so d ln m/d ln V is 0.12.", "A slope of under 1 eV in the volume is within the method's error, so even its sign is unsure.", "The remaining notes are on the crystal's structure and ground state.", "Without a U, the gap in r²SCAN of a compound with moments on an open d shell can be several times too narrow.", "The ground state leaves out spin–orbit coupling, which is strong on Ru, and can change or remove the moments, and with them the order and any gap."]}, "run_times": {"this_property": ["r²SCAN relaxation in a fixed cell, 5 runs (36 atoms, 100 k-points, spin-polarised): from 31 s (2 steps) to 54 s (3 steps) on 16 vCPUs, summing to 3.8 min.", "r²SCAN single point with band energies, 3 runs (36 atoms, 100 k-points, spin-polarised): from 30 s to 39 s (both of those: bands at 32 k-points) on 16 vCPUs (AMD EPYC), summing to 1.8 min.", "Together these used 89 vCPU-minutes."]}}